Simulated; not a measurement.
{"formula": "CaLa", "space_group": "Pmmn", "property": "magnetic ground state among collinear orders", "method": {"name": "r²SCAN", "program": "dft", "known_error": "On metals with no moment on V to Ni or in an f shell in our tests, it told rightly whether a magnet has a net moment or is an antiferromagnet in 4 of 7, gave moments to 7 of 18 that have no magnetic order, and made weak magnets' moments several times too large. Its competing phases and elements may have used any of our builds. Put on one zero, their energies agreed within 0.13 meV per atom in nine of ten, but about one magnetic run in fifty ended in another state."}, "notes": ["The moments are spins alone, and a site's is that within a sphere whose radius is about 0.4 of its atom's shortest bond.", "r²SCAN can give a metal moments that are too large, or that the real one lacks, and can choose the wrong order."], "caution": "Some of these results are doubtful; see the notes after them.", "values": {"magnetic_order": "antiferromagnetic", "kind_of_order_is_decided_in_this_method": true, "net_moment_μB_per_formula_unit": 0.0, "site_moments_μB": {"Ca": [0.12, -0.12], "La": [0.27, -0.27]}}, "structure": {"origin_choice": 2, "cell": {"a": 3.761, "b": 6.138, "c": 6.958}, "sites": [["Ca", "2a", 0.25, 0.25, 0.0894], ["La", "2b", 0.25, 0.75, 0.4228]], "relaxed_in": "r²SCAN", "starting_structure": "a calculated one from the Alexandria database"}, "ground_state": {"method": "r²SCAN", "program": "dft", "energy_above_hull_meV_per_atom": 28}, "notes_on_the_results": {"notes": ["By their coarse meshes of k-points, the list's energies can be several meV off.", "Another structure of this formula, one from Alexandria in space group P4/nmm, lies 13 meV per atom below the crystal.", "Spins are opposed in 1/3 of the La–La pairs at 3.76 Å. The spins form alternating (012) layers, 3.0 Å apart.", "This is the lowest state found from 11 collinear starts. The list's distances and energies, per La, are from rougher runs with fewer k-points, on the structure relaxed from parallel spins. With the two compared states relaxed and with the full k-points, this state lies 5.5 meV per La below parallel spins. The list leaves out further states, from +37 up.", "In its magnetic order, a distortion strains the crystal by up to 0.4% and shifts atoms by up to 0.02 Å, which is averaged out in the structure that is given."]}}